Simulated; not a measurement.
{"formula": "KErO2", "space_group": "R-3m", "property": "self-trapping of a carrier as a small polaron", "of": {"carrier": "electron"}, "method": {"name": "r²SCAN supercell at one k-point, searched from several distortions in PBEsol, with the carrier's self-interaction avoided by taking its energy from an orbital of the distorted, neutral cell and its forces from a run with a twentieth of it, and corrected for the cell's size", "program": "VASP 6.6.1, with our DFT code for the permittivities, and pydefect 0.10.1 for the correction", "known_error": "In 34 cases in oxides and halides, of which only three were free holes, it agreed with measurement on whether a carrier traps itself."}, "notes": ["A starting distortion around a single atom was calculated for Er and K, and for no other element. The 4f shell of Er is frozen, so the electron can't go into it here. If it does in the real crystal, it is trapped more deeply.", "The remaining notes are on the crystal's structure and ground state.", "Er is calculated as trivalent, with its 4f electrons held in the core, so their moment and levels are left out. Its PAW file is pslibrary's, regenerated with an added f projector that was set by agreement with VASP.", "The gap in r²SCAN is usually too narrow, but the 4f levels that are left out, above all Pr's and Tb's, can really lie inside a wide gap, and make the real one narrower still."], "caution": "The crystal's structure or ground state is in some doubt; see the notes after the results.", "structure": {"cell": {"a": 3.409, "c": 18.545}, "sites": [["K", "3a", 0, 0, 0], ["Er", "3b", 0, 0, 0.5], ["O", "6c", 0, 0, 0.2282]], "relaxed_in": "r²SCAN", "starting_structure": "a calculated one from the Materials Project"}, "values": {"trapping_energy_eV": 0.0}, "ground_state": {"method": "r²SCAN", "program": "our DFT code", "energy_above_hull_meV_per_atom": 0, "magnetic_order_without_4f_moments": "none"}, "notes_on_the_results": {"notes": ["The supercell has 64 atoms, and its images lie 10.0 Å apart. In that cell, at one mean-value k-point, away from Γ, VASP relaxed three starting distortions with PBEsol, in which none bound the electron, and then the likeliest of them with r²SCAN. In r²SCAN, at that k-point, the undistorted cell's lowest empty orbital is 56% on Er, 37% on K and 8% on O, counting only what lies within spheres about the atoms, which would miss much of it if it is s-like.", "No self-trapped electron was found. Held on a single Er (one with 6 O neighbours), it costs 0.12 eV more than a free electron at the conduction-band bottom, and is on the verge of spreading out. So the trapping energy is given as 0. A large polaron, wider than the cell, isn't ruled out.", "The remaining notes are on the crystal's structure and ground state.", "Learned potentials relaxed some other structures of this formula and put them higher, and DFT didn't calculate them, so one may still be lower."]}, "run_times": {"this_property": ["Our DFT code, r²SCAN single point (4 atoms, 196 k-points): 5 s on 4 vCPUs (AMD EPYC).", "Our DFT code, r²SCAN DFPT Γ-point phonons, permittivity and Born charges with their ground state (4 atoms, 196 k-points, 256-point k-mesh for the field's response in a reduced basis, 480-point k-mesh for the sum of the electric susceptibility): 1.8 min on 4 vCPUs (AMD EPYC).", "pydefect, finite-size charge corrections, 3 runs: 3 to 4 s each on 4 vCPUs (AMD EPYC), summing to 10 s."]}}